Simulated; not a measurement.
{"formula": "Ba6BiB3S12", "space_group": "P2_1/c", "property": "the band gap in LAK, TASK, mTASK or HLE17, semilocal stand-ins for a hybrid", "method": {"name": "a meta-GGA made for gaps, starting from the crystal as relaxed in r²SCAN+rVV10", "program": "VASP 6.6.1", "settings": {"functional": "TASK"}, "run_in": "TASK", "in_general": "Each meta-GGA is self-consistent on the ground state's structure and magnetic order, without spin–orbit coupling. Against measured gaps, our mean signed errors for s–p semiconductors and for insulators over 4.5 eV were: TASK +0.1 and −0.5 eV, mTASK +0.4 and +0.5, LAK −0.2 and −2.4, HLE17 −0.3 and −1.7, and r²SCAN −0.6 and −2.5. All were low for oxides with empty d shells, and TASK averaged −0.7 in oxides and fluorides. VASP gives the levels, and our own scripts find the band edges. Any check in GPAW calls Libxc through a wrapper of our own for LAK and HLE17, and makes some of its PAW files afresh.", "caveats": ["With Tl, Pb or Bi, TASK's gaps lay 0.9 eV over the measured ones on average in our 15 tests, partly for want of spin–orbit coupling."]}, "notes": ["With Tl, Pb or Bi, TASK's gaps lay 0.9 eV over the measured ones on average in our 15 tests, partly for want of spin–orbit coupling."], "values": {"band_gap_in_TASK_in_eV": 3.51, "excess_of_the_least_direct_gap_over_the_band_gap_in_TASK_in_eV": 0.01}, "structure": {"cell": {"a": 12.902, "b": 21.126, "c": 8.367, "beta": 101.57}, "sites": [["Ba", "4e", 0.0115, 0.158, 0.3689], ["Ba", "4e", 0.109, 0.6324, 0.6601], ["Ba", "4e", 0.2638, 0.0822, 0.0638], ["Ba", "4e", 0.2694, 0.0125, 0.5518], ["Ba", "4e", 0.3678, 0.638, 0.4065], ["Ba", "4e", 0.4849, 0.6665, 0.9723], ["Bi", "4e", 0.2604, 0.2451, 0.7392], ["B", "4e", 0.0573, 0.0061, 0.7694], ["B", "4e", 0.2365, 0.7203, 0.0293], ["B", "4e", 0.4711, 0.5316, 0.7339], ["S", "4e", 0.0783, 0.0185, 0.2401], ["S", "4e", 0.0931, 0.0853, 0.7101], ["S", "4e", 0.1104, 0.205, 0.0253], ["S", "4e", 0.1335, 0.7379, 0.3938], ["S", "4e", 0.1653, 0.5477, 0.3485], ["S", "4e", 0.2296, 0.6346, 0.0339], ["S", "4e", 0.2631, 0.1533, 0.4225], ["S", "4e", 0.3365, 0.5571, 0.732], ["S", "4e", 0.3462, 0.7401, 0.6617], ["S", "4e", 0.4093, 0.2061, 0.1149], ["S", "4e", 0.4342, 0.0886, 0.8154], ["S", "4e", 0.4943, 0.5493, 0.206]], "relaxed_in": "r²SCAN+rVV10", "starting_structure": "a measured one from the Crystallography Open Database"}, "notes_on_the_results": {"notes": ["Band gap in TASK, by VASP, on the structure that r²SCAN+rVV10 gave: 3.51 eV, indirect, from Γ to the zone-boundary point k = (0.5, 0, 0). At their nearest, the two edges' k-points lie 0.25 Å⁻¹ apart. The least direct gap is 3.52 eV, at the zone-boundary point k = (0.5, 0, 0). Here k is in the reciprocal axes of the conventional cell.", "Band gap in r²SCAN+rVV10 itself, by our DFT code in the ground state: 2.86 eV, direct, at a point near k = (0.04, 0, −0.12)."]}, "run_times": {"this_calculation": ["VASP, TASK ground state and band-edge search (88 atoms, 6 k-points): 2.8 h on 60 vCPUs (Intel Xeon)."]}}